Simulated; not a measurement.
{"formula": "Ca2MnGaS5", "space_group": "Cmc2_1", "property": "band gap and magnetic moments under pressure", "method": {"name": "r²SCAN, from cells of slightly less and more volume with the shape and atoms relaxed, at 0 K", "program": "dft", "known_error": "In our tests of r²SCAN on nine mostly stiff crystals without moments, the gap's dE/d ln V was on average 1.0 eV from the measured one and its dE/dP 7 meV per GPa, though a soft crystal's error per GPa can be many times that, and those tests say nothing of a magnet's slopes."}, "notes": ["The remaining notes are on the crystal's structure and ground state.", "r²SCAN can choose the wrong magnetic order, or give one to a crystal that really has none."], "caution": "The crystal's structure or ground state is in some doubt; see the notes after the results.", "values": {"gap_slope_with_pressure_meV_per_GPa": -56.3, "gap_slope_with_log_volume_eV": 2.81, "least_direct_gap_slope_with_log_volume_eV": 2.76, "log_moment_slope_with_log_volume": 0.23, "hydrostatic_bulk_modulus_GPa": 50.0}, "structure": {"cell": {"a": 3.682, "b": 17.258, "c": 11.84}, "sites": [["Ca", "4a", 0, 0.1012, 0], ["Ca", "4a", 0, 0.1214, 0.3445], ["Mn", "4a", 0, 0.2275, 0.6116], ["Ga", "4a", 0, 0.4301, 0.2042], ["S", "4a", 0, 0.054, 0.5923], ["S", "4a", 0, 0.2713, 0.977], ["S", "4a", 0, 0.2986, 0.2399], ["S", "4a", 0, 0.365, 0.6639], ["S", "4a", 0, 0.4891, 0.3711]], "relaxed_in": "r²SCAN", "starting_structure": "a calculated one from the Alexandria database"}, "ground_state": {"method": "r²SCAN", "program": "dft", "energy_above_hull_meV_per_atom": 70, "band_gap_eV": 0.19, "magnetic_order": "antiferromagnetic"}, "notes_on_the_results": {"notes": ["With 1% less and more volume (steps of 0.01 in ln V), and the shape and atoms relaxed, in the same magnetic order, the pressure changes by +0.51 and −0.49 GPa, which is a bulk modulus of 50.0 GPa. Each 1% of volume changes a by 0.21%, b by 0.43% and c by 0.36%.", "The r²SCAN gap changes by −29 meV when squeezed and by +28 meV when stretched, so dE/d ln V is 2.81 eV and dE/dP is −56.3 meV per GPa.", "The least direct gap changes by −28 meV when squeezed and by +27 meV when stretched, so its dE/d ln V is 2.76 eV and its dE/dP is −55.3 meV per GPa.", "The integral of the spin density's size, which is 0.50 μB per atom, changes by −0.23% when squeezed and by +0.24% when stretched, so d ln m/d ln V is 0.23.", "The remaining notes are on the crystal's structure and ground state.", "Calculated moments can open a gap as narrow as this crystal's in one that is really a metal, as r²SCAN's do in TaSe₂, though a real gap may also be wider."]}, "run_times": {"this_property": ["r²SCAN relaxation in a fixed cell, 7 runs (36 atoms, 60 k-points, spin-polarised): from 68 s (1 step) to 2.7 min (6 steps) on 16 vCPUs (AMD EPYC), summing to 12 min.", "r²SCAN single point with band energies, 3 runs (36 atoms, 60 k-points, spin-polarised): from 2.5 min to 3.2 min (both of those: bands at 87 k-points) on 16 vCPUs (AMD EPYC), summing to 8.7 min.", "Together these used 5.6 vCPU-hours."]}}